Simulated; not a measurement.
{"formula": "C17H14Cl2O4", "space_group": "P-1", "property": "spin–orbit splittings at the band edges", "method": {"name": "r²SCAN with spin–orbit coupling", "program": "dft", "known_error": "In our tests on 11 semiconductors with no atom heavier than tellurium, r²SCAN's split-off energies were typically 5% under the measured ones (in Carrier and Wei, arXiv:cond-mat/0403409), while its gaps are usually too narrow, and its spin splittings have had only one test against measurement (Sakano et al., arXiv:1205.3005)."}, "notes": ["The bands, and so the gap, were made self-consistent with spin–orbit coupling, with no atom moved.", "The crystal has an inversion, which with time reversal keeps every level twofold, so no band's spins are split.", "Coordinates of k are in the reciprocal axes of the conventional cell.", "The remaining notes are on the crystal's structure and ground state.", "In a crystal of molecules, the gap in r²SCAN+rVV10 was typically 35 to 45% narrower than by G₀W₀ in our tests."], "structure": {"cell": {"a": 8.158, "b": 8.243, "c": 11.901, "alpha": 96.17, "beta": 105.11, "gamma": 95.36}, "sites": [["C", "2i", 0.0209, 0.2904, 0.3509], ["C", "2i", 0.0356, 0.458, 0.347], ["C", "2i", 0.1227, 0.8358, 0.5289], ["C", "2i", 0.1413, 0.1943, 0.3288], ["C", "2i", 0.1582, 0.0864, 0.9469], ["C", "2i", 0.1761, 0.53, 0.3168], ["C", "2i", 0.1903, 0.6849, 0.9854], ["C", "2i", 0.2509, 0.5833, 0.0686], ["C", "2i", 0.2663, 0.8462, 0.0039], ["C", "2i", 0.281, 0.2692, 0.299], ["C", "2i", 0.2992, 0.4367, 0.2904], ["C", "2i", 0.3848, 0.6412, 0.1695], ["C", "2i", 0.4001, 0.9079, 0.1016], ["C", "2i", 0.4212, 0.3906, 0.6299], ["C", "2i", 0.4501, 0.5222, 0.2563], ["C", "2i", 0.4581, 0.8043, 0.1844], ["C", "2i", 0.4582, 0.5993, 0.805], ["H", "2i", 0.0621, 0.4709, 0.635], ["H", "2i", 0.0861, 0.6409, 0.9075], ["H", "2i", 0.1243, 0.0633, 0.3321], ["H", "2i", 0.1879, 0.6607, 0.3108], ["H", "2i", 0.1922, 0.4564, 0.0548], ["H", "2i", 0.3075, 0.329, 0.6471], ["H", "2i", 0.3731, 0.1927, 0.2789], ["H", "2i", 0.3562, 0.5305, 0.8308], ["H", "2i", 0.3802, 0.4811, 0.5711], ["H", "2i", 0.3999, 0.6842, 0.7467], ["H", "2i", 0.4587, 0.0342, 0.1135], ["H", "2i", 0.4372, 0.1466, 0.7394], ["H", "2i", 0.4545, 0.3302, 0.1156], ["H", "2i", 0.4777, 0.2994, 0.5835], ["O", "2i", 0.0016, 0.8295, 0.4464], ["O", "2i", 0.1325, 0.7842, 0.6315], ["O", "2i", 0.1473, 0.1406, 0.0411], ["O", "2i", 0.2089, 0.9443, 0.9146], ["Cl", "2i", 0.1067, 0.1915, 0.8244], ["Cl", "2i", 0.3302, 0.9189, 0.5302]], "relaxed_in": "r²SCAN+rVV10", "starting_structure": "a measured one from the Crystallography Open Database"}, "values": {"r²SCAN_gap_without_the_coupling_eV": 4.15, "r²SCAN_gap_with_the_coupling_eV": 4.15, "valence_top_at": "zone-boundary point k = (0.5, 0, −0.5)", "conduction_bottom_at": "near k = (0.08, 0.33, 0.08)", "valence_spin_splitting_meV": 0, "valence_spin_splitting_coefficient_α_eV_Å": 0, "conduction_spin_splitting_meV": 0, "conduction_spin_splitting_coefficient_α_eV_Å": 0}, "ground_state": {"method": "r²SCAN+rVV10", "program": "dft", "energy_above_hull_meV_per_atom": 235, "magnetic_order": "none"}, "notes_on_the_results": {"notes": ["Without the coupling, neither edge is a threefold level that lies clear of the other bands, so no split-off energy is given."]}, "run_times": {"this_property": ["r²SCAN single point, 2 runs (74 atoms): 6 s (12 k-points) and 52 s (72 k-points) on 16 vCPUs.", "r²SCAN single point with band energies, 2 runs (74 atoms, 12 k-points): 57 s (bands at 60 k-points) and 1.9 min (bands at 95 k-points) on 16 vCPUs (Intel Xeon).", "r²SCAN+SOC single point with band energies (74 atoms, 12 k-points, with a search for the band edges over many further k-points): 59 s on 16 vCPUs (Intel Xeon).", "Together these used 78 vCPU-minutes."]}}